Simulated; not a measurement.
{"formula": "PuPt2", "space_group": "Fd-3m", "property": "a calculation that gave no result", "of": {"calculation": "a slab", "settings": {"faces": 3, "most_electrons": 2100, "hybrid_electrons": 1200, "states": true, "thickness": 12, "hybrid": false}, "face": "(3 1 1)", "cut": "2 of 2"}, "method": {"name": "a slab, for the crystal as relaxed in r²SCAN", "program": "dft"}, "notes": ["The remaining notes are on the crystal's structure and ground state.", "A partly filled 5f shell has several states in r²SCAN, and a calculation can end in one that is up to 0.1 eV per atom above the lowest, with another gap and another ranking of the magnetic orders. In our tests, r²SCAN's volumes for metals with moments on plutonium ran from 6% too small to 10% too large.", "The ground state's moments on plutonium are the spins alone, without the orbital moments that spin–orbit coupling brings. The real moments on plutonium, and their order, may be quite different, and in many such metals they vanish.", "DFT can miss strong correlation in the 5f bands of plutonium, so the real states at the Fermi level may be quite different.", "r²SCAN can give a metal moments that are too large, or that the real one lacks, and can choose the wrong order."], "caution": "The crystal's structure or ground state is in some doubt; see the notes after the results.", "structure": {"origin_choice": 2, "cell": {"a": 7.703}, "sites": [["Pu", "8a", 0.125, 0.125, 0.125], ["Pt", "16d", 0.5, 0.5, 0.5]], "relaxed_in": "r²SCAN", "starting_structure": "a measured one from the Crystallography Open Database"}, "ground_state": {"method": "r²SCAN", "program": "dft", "energy_above_hull_meV_per_atom": 0, "magnetic_order": "ferromagnetic", "kind_of_order_is_decided_in_this_method": false}, "notes_on_the_results": {"notes": ["The slab of (3 1 1) gave no values. A run needed more time or memory than it was given.", "The remaining notes are on the crystal's structure and ground state.", "The magnetic order is undecided, since an order that lay near or below parallel spins in rougher runs has no final run on this structure.", "A distortion to a lower symmetry strains the crystal by up to 0.5% and shifts atoms by up to 0.03 Å, which is averaged out in the structure that is given."]}, "run_times": {"this_calculation": ["The learned potential PET-OMat, first guess at the structure, which DFT may not use (12 atoms): 11 s on 4 vCPUs (AMD EPYC).", "The learned potential PET-OMat, screening and relaxations of candidate slabs, 4 runs (at most 96 atoms): from 52 s (1 face) to 3.4 min (7 faces) on 16 vCPUs (AMD EPYC), summing to 6.9 min.", "r²SCAN relaxation in a fixed cell, with its SCF unconverged, 9 runs (spin-polarised, cell with vacuum): from 11 min (24 atoms, 49 k-points) to 4.7 h (60 atoms, 16 k-points) on 16 vCPUs, summing to 16 h.", "r²SCAN relaxation in a fixed cell, with its SCF unconverged (36 atoms, 28 k-points, spin-polarised, cell with vacuum): 76 s on one H100 GPU.", "r²SCAN relaxation in a fixed cell (60 atoms, 16 k-points, spin-polarised, cell with vacuum, 5 steps): 64 min on one H100 GPU.", "r²SCAN relaxation in a fixed cell, 2 runs (spin-polarised, cell with vacuum): 87 min (24 atoms, 49 k-points, 5 steps) and 4.0 h (36 atoms, 28 k-points, 4 steps) on 32 vCPUs (Intel Xeon).", "r²SCAN relaxation in a fixed cell (36 atoms, 28 k-points, spin-polarised, cell with vacuum, 5 steps): 50 min on 16 vCPUs (Intel Xeon).", "r²SCAN single point, with its SCF unconverged, 2 runs (60 atoms, 30 k-points, spin-polarised, cell with vacuum): 83 min to 5.2 h each on 32 vCPUs.", "r²SCAN single point, with its SCF unconverged, 2 runs (36 atoms, 60 k-points, spin-polarised, cell with vacuum): 36 to 94 min each on 16 vCPUs (Intel Xeon).", "r²SCAN single point, out of memory (60 atoms, 30 k-points, spin-polarised, cell with vacuum): 6 s on 32 vCPUs (Intel Xeon).", "r²SCAN relaxation in a fixed cell, out of memory, 3 runs (spin-polarised, cell with vacuum): from 3 s (48 atoms, 25 k-points) to 8 s (60 atoms, 16 k-points) on 32 vCPUs (Intel Xeon), summing to 18 s.", "r²SCAN relaxation in a fixed cell, unfinished (36 atoms, 28 k-points, spin-polarised, cell with vacuum): 5.0 h on 32 vCPUs (Intel Xeon).", "r²SCAN single point, 3 runs (spin-polarised, cell with vacuum): from 1.8 h (24 atoms, 100 k-points) to 2.4 h (36 atoms, 60 k-points) on 32 vCPUs, summing to 6.1 h.", "r²SCAN single point (12 atoms, 900 k-points, spin-polarised): 47 s on one H100 GPU.", "r²SCAN single point, 2 runs (spin-polarised): 5.4 min (12 atoms, 900 k-points) and 38 min (24 atoms, 100 k-points, cell with vacuum) on 16 vCPUs (Intel Xeon).", "Together these used 1050 vCPU-hours and 66 min of an H100."]}}